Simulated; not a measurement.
{"title": "A matched pair for the selective deposition of HfO₂: HfCp₂Cl₂, with no inhibitor, on W(110) and on SiO₂", "precursor": "HfCp₂Cl₂ [dichlorobis(cyclopentadienyl)hafnium]", "series": ["Selective deposition: HfCp₂Cl₂ [dichlorobis(cyclopentadienyl)hafnium], with no inhibitor, on two surfaces. The first is each member in turn, and the second is amorphous SiO₂ with 4.1 OH per nm²", "Selective deposition: each precursor, with no inhibitor, on two surfaces. The first is bare W(110), and the second is amorphous SiO₂ with 4.1 OH per nm²"], "method": "Plane-wave PAW DFT, on periodic slabs. Learned potentials quenched any glass and proposed the poses and paths, and r²SCAN+rVV10 refined the lowest, so it gives the structures, bond lengths and charges. The other functionals' energies are single points on those structures, with hybrids only where the slab has a gap. A lower pose or path may exist, and only a few sorts of first reaction were searched.", "known_errors": "Such calculations failed our test of whether they predict a measured selectivity. A kinetic rule, which we fixed beforehand, turned their energies into a call of growth on one surface, on the other, or with no selectivity. It was right for 22 of 50 published cases (44%), where always saying “no selectivity” is right for 25. Of the 25 selective cases it got 6 and had 3 backwards, and it called 9 of the other 25 selective. Where all the functionals agreed it was right for 19 of 38. On 24 further cases it got 11, as does that same guess. This tests the slabs, the energies and that rule together, and says nothing of any one energy's accuracy. The simpler comparisons of rates that are given here weren't tested themselves, and neither they nor the methods' agreement should be read as a forecast of whether or where a film grows. Each surface is one small, ideal patch, which is taken to stay as it is. A rate is that of the most reactive site that was found, however scarce, so a face with few such sites can seem as reactive as one with many. Steps, grain boundaries, dirt, later reactions, the precursor's decomposition in the gas and the growth of nuclei are left out, so a ratio of first steps' rates isn't a film's selectivity. This method's transition states missed our check against measurements: r²SCAN+rVV10 put 18 of 19, mostly of small molecules on silicon and metals, lower against the gas than experiments do, and was off by 0.38 eV on average (76% of their mean size, or 3.7 decades in a rate at 250 °C), and rev-vdW-DF2 by 0.30 eV (59%). A second check judged r²SCAN+rVV10's mean errors by pass marks that we fixed beforehand. Its measurements are mostly of small molecules, and its desorptions mostly of weakly bound ones, near 200 K. The 55 free-energy barriers to desorption from metals were 22% off, mostly too high, which passes, but is no better than guessing one value for all (rev-vdW-DF2 was 30% off, mostly too low, and misses). Without Au and Ag r²SCAN+rVV10's error is 32%, which would miss. The 31 on bare oxides and graphite were 18% off, which passes (rev-vdW-DF2 was 29% off, and misses). The 20 prefactors of desorption were 1.5 decades off, mostly too high, which only just passes, but is no better than guessing one value for all. The 16 free-energy barriers to a first reaction on metals were 26% off, mostly too low, which misses (rev-vdW-DF2 was 26% off, mostly too low, and misses). The 14 free-energy barriers to a layer's decomposition on metals were 51% off, mostly too high, which misses, and is no better than guessing one value for all (rev-vdW-DF2 was 50% off, and misses). The worst was four times too high, in a perfect layer that left its fragments no free site, and 3 more layers gave no value. The 10 chances that a precursor reacts at a collision were 4.2 decades off, too high in 8, which misses, and is no better than guessing one value for all (rev-vdW-DF2 was 4.0 decades off, too high in 8, and misses). About half of those references are our estimates from the dose that saturates a face, whereas the calculation is for its best site. The 12 chances that H₂ or CH₄ reacts at a collision with a metal were 1.6 decades off, too high in 12, which passes (rev-vdW-DF2 was 1.0 decades off, too high in 10, and passes). The 43 full layers' densities were 27% off, which misses. On metals the outcome was right for 42 of 43 molecules that react on heating, and 18 of 27 that leave whole, which misses. Another 5 of its slowest cases hadn't ended. No rate was checked for a precursor of Mo, Ru or Hf, on a native oxide, or for any precursor on a layer. The SiO₂ slab isn't in its lowest form. The values here count from the slab as it was prepared, unless they say otherwise.", "definitions": "Energies are electronic ones, in eV, with no zero-point term. A binding energy, a top and a reaction energy count from the surface and the molecule apart, and are negative where they lie lower. A reaction's top is its highest saddle, or what stands in for one, and its products may lie higher still. Its barrier is that top above the whole molecule's bound state, as it's given. No barrier was searched between that state and the gas or a path's start, so the desorption barrier is taken as the binding's size. A reaction's values are those of the site where its path was followed, and its product may lie lower at another. A table of the fastest reaction's rates takes each method's own fastest at each temperature. A star marks what is bound to the surface, and ·H a molecule or ligand that has taken up a hydrogen.", "rates": {"about": "Rates are by transition-state theory, from each named method's energies on r²SCAN+rVV10's structures, with a value for each temperature. The spread is the range of the methods' logarithms. rev-vdW-DF2 and optB88-vdW are close kin, so their agreement shows little. Gases are ideal, with their translation, rigid rotation, symmetry number and spin. Calculated vibrations are r²SCAN+rVV10's harmonic ones, of the whole molecule and of the surface's light atoms that it engages. A small imaginary one counts as real, and any under 50 cm⁻¹ is raised to that. Estimated vibrations come from a rule of ours, which turns a gas's rigid motions into soft vibrations and is fitted to calculated ones, so their prefactors are only typical ones. On 919 calculated states, most of them outside that fit, it misses the free energy's thermal part by 12% on average (about 13-fold in a rate at 280 °C), and by far more with bulky ligands, so it's shifted to match a like calculated state where there is one. Every site is taken to cover 0.2 nm², to match the calculated one, to ignore its neighbours and to trap each molecule that strikes it while it's empty. Desorption follows from that by detailed balance. “At once” marks a constant over kT/h, about 10¹³ s⁻¹, where this theory fails and no spread is given. A reaction's rate is how fast an unreacted site is converted for good, if that were its only reaction. A product can fall back until its by-product leaves, or until a further step uses it up, which is assumed to take a second. Only the time that a site spends unreacted is counted, so a rate can exceed that step's. A reaction with no barrier, whose product lies below the bound molecule, is taken straight from the gas, with no wait as that molecule, so its rate is an upper limit. An H atom that splits off an arriving molecule on a metal is assumed not to return. The rate includes the wait for a molecule, so it can't exceed the collisions, and methods that all reach that limit may still differ on the barrier. Tunnelling, other conformers and a weakly bound molecule's free gliding are left out, so the spread isn't the whole error. These are single steps on an ideal face, and not rates of growth.", "celsius": [150, 250, 350], "pressures_Pa": {"precursor": 10}}, "surfaces": {"W(110)": {"is": "bare W(110)", "work_function_eV": {"r²SCAN+rVV10": 4.99}}, "SiO₂": {"is": "amorphous SiO₂ with 4.1 OH per nm²", "note": "This is one patch of 1.5 nm² of one glass, whose sites differ from each other and from other patches'. It has strained small rings, and hollows about 5 Å deep.", "its_form_here": "These are the values of another form of the surface, 0.02 eV below the prepared one in r²SCAN+rVV10, to which it relaxed once a molecule was taken off.", "slab's_band_edges_from_the_vacuum_eV": {"r²SCAN+rVV10": {"highest_filled": -7.93, "lowest_empty": -1.73}, "HSE06-D3(BJ)": {"highest_filled": -8.87, "lowest_empty": -1.55}}}}, "precursor_on_the_clean_surfaces": {"W(110)": {"cell": "1.13 nm², 64 atoms before the gas, 3×3 k-points and 510 eV", "doubts": ["Some of these results are doubtful; see the notes after them."], "whole_molecule": {"held_by": "4 bonds between its C and the face's W, 4 bonds between its Cl and the face's W, 3 bonds between its Hf and the face's W and 1 bond between its H and the face's W", "shortest_distances_Å": {"its C to the face's W": 2.22, "its Cl to the face's W": 2.51, "its Hf to the face's W": 3.09}, "its_most_stretched_bond": "Hf–C, by 23%", "bader_charge_of_the_bound_molecule_e": -1.36, "binding_energy_eV": {"r²SCAN+rVV10": -2.34, "rev-vdW-DF2": -1.89, "optB88-vdW": -1.59, "spread": "0.75 eV (32%)"}, "vibrations": "calculated", "desorption": {"log10_prefactor_per_second_at_250_C": 18.8, "log10_rate_constant_per_second": {"r²SCAN+rVV10": [-10.9, -5.2, -1.4], "rev-vdW-DF2": [-5.5, -0.9, 2.3], "optB88-vdW": [-2.0, 2.0, 4.7], "spread": [8.9, 7.2, 6.1]}}}, "fastest_reaction_by_r²SCAN+rVV10_at_250_C": {"equation": "HfCp₂Cl₂ → Hf(C₅H₅)₂Cl* + Cl*", "doubts": ["Some of these results are doubtful; see the notes after them."], "sort": "scission of its Hf–Cl bond", "bader_charge_of_the_gas's_atoms_at_its_end_e": -0.89, "reaction_energy_eV": {"r²SCAN+rVV10": -2.8, "rev-vdW-DF2": -2.36, "optB88-vdW": -2.14, "spread": "0.66 eV (24%)"}, "vibrations": "calculated", "notes_on_the_results": {"doubts": ["No barrier was found on the path to its product, so its rate is an upper limit.", "Its reaction energy is that of a lower form of the product, to which no way was calculated."]}}, "log10_rate_of_the_fastest_reaction_per_site_per_second": {"r²SCAN+rVV10": [4.1, 4.1, 4.0], "rev-vdW-DF2": [4.1, 4.1, 4.0], "optB88-vdW": [4.1, 4.1, 4.0], "spread": [0.0, 0.0, 0.0]}, "other_reactions": [{"equation": "HfCp₂Cl₂ → HfC₁₀H₈Cl* + H* + H* + Cl*, in which further bonds part too", "doubts": ["Some of these results are doubtful; see the notes after them."], "r²SCAN+rVV10": {"top_eV": -2.33, "reaction_energy_eV": -6.07}, "notes_on_the_results": {"doubts": ["One of its bonds parts where no saddle was located, so its saddle is that of another stage.", "Its saddle is very loose, or another motion's.", "Bonds other than its own changed too, and the energies include that.", "Its reaction energy is that of a lower form of the product, to which no way was calculated."]}}], "notes_on_the_results": {"doubts": ["The bound molecule has a bond far longer than in the gas (Hf–C, by 23%), so it's only loosely called whole."]}}, "SiO₂": {"cell": "1.45 nm², 101 atoms before the gas, 1×1 k-points and 540 eV", "whole_molecule": {"held_by": "1 hydrogen bond between its Cl and the face's H", "shortest_distances_Å": {"its Cl to the face's H": 2.09}, "bader_charge_of_the_bound_molecule_e": 0.07, "binding_energy_eV": {"r²SCAN+rVV10": -1.31, "rev-vdW-DF2": -1.22, "optB88-vdW": -1.56, "HSE06-D3(BJ)": -1.51, "ωB97M-V": -1.39, "spread": "0.34 eV (26%)"}, "vibrations": "calculated", "desorption": {"log10_prefactor_per_second_at_250_C": 18.4, "log10_rate_constant_per_second": {"r²SCAN+rVV10": [4.0, 6.7, 8.6], "rev-vdW-DF2": [5.1, 7.6, 9.3], "optB88-vdW": [1.0, 4.3, 6.6], "HSE06-D3(BJ)": [1.6, 4.8, 7.0], "ωB97M-V": [3.0, 6.0, 7.9], "spread": [4.1, 3.3, 2.7]}}}, "fastest_reaction_by_r²SCAN+rVV10_at_250_C": {"equation": "O–H* + HfCp₂Cl₂ → O–Hf(C₅H₅)₂Cl* + HCl", "sort": "exchange of its Cl with the face's O–H", "lengths_at_its_top_Å": {"O–H, parting": 1.08, "H–Cl, forming": 1.72, "Hf–O, forming": 2.19}, "barrier_eV": {"r²SCAN+rVV10": 0.87, "rev-vdW-DF2": 0.93, "optB88-vdW": 1.03, "HSE06-D3(BJ)": 1.04, "ωB97M-V": 0.96, "spread": "0.17 eV (20%)"}, "top_eV": {"r²SCAN+rVV10": -0.45, "rev-vdW-DF2": -0.29, "optB88-vdW": -0.53, "HSE06-D3(BJ)": -0.47, "ωB97M-V": -0.43, "spread": "0.24 eV (53%)"}, "reaction_energy_with_the_by_product_in_the_gas_eV": {"r²SCAN+rVV10": -0.23, "rev-vdW-DF2": -0.16, "optB88-vdW": -0.34, "HSE06-D3(BJ)": -0.26, "ωB97M-V": -0.26, "spread": "0.18 eV (78%)"}, "desorption_barrier_of_the_by_product_eV": {"r²SCAN+rVV10": 0.3, "rev-vdW-DF2": 0.26, "optB88-vdW": 0.33, "HSE06-D3(BJ)": 0.27, "ωB97M-V": 0.26, "spread": "0.07 eV (23%)"}, "vibrations": "calculated", "log10_prefactor_per_second_at_250_C": 11.3, "notes_on_the_results": {"doubts": ["A path with a saddle 0.41 eV lower was passed over, for its poorer product or its other stages."]}}, "log10_rate_of_the_fastest_reaction_per_site_per_second": {"r²SCAN+rVV10": [1.7, 1.1, 0.4], "rev-vdW-DF2": [0.2, -0.4, -0.9], "optB88-vdW": [0.0, 1.7, 1.1], "HSE06-D3(BJ)": [-0.2, 1.2, 0.5], "ωB97M-V": [0.8, 0.9, 0.3], "spread": [1.9, 2.1, 2.0]}, "other_reactions": [{"equation": "O–H* + HfCp₂Cl₂ → O–Hf(C₅H₅)Cl₂* + CpH", "r²SCAN+rVV10": {"top_eV": 0.07, "reaction_energy_with_the_by_product_in_the_gas_eV": -0.76}, "notes_on_the_results": {"doubts": ["A neighbouring proton served, and at the path's end its group hasn't got the reacting group's own in return."]}}]}}, "comparison": {"about": "These are calculated steps on ideal slabs, and no forecast of whether or where a film grows, even where the methods agree. A rule that we built on such steps called 22 of 50 published cases of selective deposition rightly (44%), where always saying “no selectivity” gets 25. What follows comes from the same states as the rates above. The precursor's uptake is how often an empty site gains it for at least a second. Where the bound molecule stays that long, every collision is assumed to count, less any that a calculated saddle before that state turns back. Otherwise it's the collisions times the chance of its likeliest reaction that leaves its central atom there. It has a range where a product can fall back or carry that atom off, or where the whole molecule, if it ignored its neighbours, would fill most sites but leaves within a second, as the further step that uses that state up takes a second or no time. Where r²SCAN+rVV10 has a by-product leave within that second, its calculated exit is the further step, and gives no range.", "log10_of_the_precursor's_uptake_on_W(110)_over_that_on_SiO₂": {"r²SCAN+rVV10": ["0.0 to 2.0", 3.0, 3.6], "rev-vdW-DF2": [3.9, 4.5, 4.9], "optB88-vdW": ["0.0 to 1.1", 2.2, 3.0], "spread": [3.9, 2.3, 1.9]}, "at_250_C": "By r²SCAN+rVV10, on W(110) the precursor binds by 2.3 eV and stays, and is assumed to be taken up at every collision, which is an upper limit, as any barrier on its way in is left out. On W(110) its bound state already has a bond far longer than in the gas, and so is partly reacted. On SiO₂ the precursor is taken up by reacting (O–H* + HfCp₂Cl₂ → O–Hf(C₅H₅)₂Cl* + HCl), at about 10^1 s⁻¹. On SiO₂ that reaction may have an easier way than the one that is given, so the rate may be too low. Its calculated uptake is at least tenfold faster on W(110) by all 3 methods. It's over 1 s⁻¹ on both by r²SCAN+rVV10 and optB88-vdW."}, "run_times": {"about": "Measured hours of all the calculations that this pair draws on, most of which other records share. A card is a GPU.", "programs": ["dft", "dft", "PET-MAD-S 1.6.0", "simple-dftd3 1.7"], "r²SCAN+rVV10": {"core_hours": 285.0, "card_hours": 0.45}, "rev-vdW-DF2": {"core_hours": 19.98}, "optB88-vdW": {"core_hours": 22.86}, "HSE06-D3(BJ)": {"core_hours": 0.11, "card_hours": 0.05}, "ωB97M-V": {"core_hours": 0.3, "card_hours": 0.12}, "searches, and other runs": {"core_hours": 155.92, "card_hours": 0.09}}}